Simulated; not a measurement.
{"fragment": "SiHI2", "formula": "SiHI2", "covered_by": "CH3*, 12 in the cell, or 7.8 a nm²", "face": "NbSi₂(10-12)", "about": "Part of a network of reactions for the thermal atomic layer deposition of NbSi2 on itself. The slab was cut from the crystal at rev-vdW-DF2's lattice (a = 4.810, c = 6.607 Å), and is 7.6 Å thick, with its lowest 52% of atoms held and Si outermost. In rev-vdW-DF2 it had the lowest surface energy, by only 1 to 3%, of 24 endings of 6 low-index faces that aren't polar, each in its smallest cell, at chemical potentials midway between those of the film's equilibria with its two neighbouring solids. In rev-vdW-DF2's tests of this slab with Cl, CO and an adatom, a finer k-mesh than the energies' moved an energy of adsorption by up to 0.006 eV (0.5%), a wider cell (where the site was the same) by 0.01 eV (1.0%), and more held layers by 0.03 eV (2.5%), where the percentages are of those energies' mean size.", "method": "Plane-wave PAW DFT in our DFT code. rev-vdW-DF2 made the structures and vibrations, from starts that learned potentials proposed, and r²SCAN+rVV10, optB88-vdW and RPBE are single points on those structures. optB88-vdW is close kin to rev-vdW-DF2, so their agreement shows little. RPBE has no dispersion, so it binds large fragments too weakly, to the slab and to each other. A star marks what is adsorbed. Energies are electronic, with no zero-point energy unless they say so. PET-MAD ran with D3 dispersion. The slab is Nb27Si60, with its lowest 45 atoms held, in a cell of 1.53 nm² by 25 Å, with a dipole correction. Its k-mesh is 2×2 shifted for structures and 3×3 shifted for energies, which are extrapolated from a Gaussian smearing of 0.2 eV. Each energy had a search for lower electronic states. rev-vdW-DF2's also tested for a magnet, and the other methods have spin only where it found one. In a bond or a structure the slab's atoms are marked (s) and the layer's (l), and z is from the slab's highest atom under the layer alone. Atoms count as bonded within 1.22 times the sum of their covalent radii plus 0.1 Å, and hollows of different stacking aren't told apart. Wavenumbers are with the slab held still, so by the reduced mass the stretch of a bond to one of its atoms is too low, by up to about half where that atom is much the lighter. The layer is held still too, so the stretch of a heavy atom's bond to one of its light atoms can be several times too low. The layer's copies are spectators, and whatever the equation names is added to them. Every structure has that same count, which stay whole on the slab but are arranged anew, and its energy is taken against the layer alone, as its own search arranged it, which needn't be the lowest way. What is added can squeeze the spectators into the rest of a small cell, which can cost more than on a wide face at this coverage. Only a metal atom that is added, bare or in a complex, may bond to spectators, and not if one of its ligands is their like. Any other bond to one counts as another species, and so as another step. Whether such a layer would form, or last at a process's temperature, isn't tested here.", "the_layer_alone_in_rev-vdW-DF2": {"copies_by_their_bonds": {"C to 1 Si": 6, "C to 1 Nb and 1 Si; H to 1 Nb": 5, "C to 1 Nb": 1}, "it_rebuilds_the_face": "It moves atoms of the slab by up to about 1.5 Å."}, "known_errors": ["Against 9 binding energies of H, O and small molecules on Ru, Rh and Ir, derived from measurements, the mean absolute error was 0.33 eV (29% of the mean size) in rev-vdW-DF2, 0.49 (43%) in r²SCAN+rVV10, 0.33 (29%) in optB88-vdW and 0.29 (25%) in RPBE. In rev-vdW-DF2, all of them were too strong. RPBE's error is mostly that of NH₃ and two alkanes, which it binds too weakly or not at all. In rev-vdW-DF2, 7 differences between them of over 0.2 eV (0.61 on average) were 25% off, and 100% had the right sign. So rev-vdW-DF2 missed our pass mark (0.2 eV and 25%, with differences under 50% off and 85% right in sign). Trends between faces are barely tested. No measured case had a halogen, a precursor or a large ligand, or was on Mo or a compound.", "That check is of clean faces. Among spectators only two values were checked, water's binding among O on Ru and CO's barrier to burning among O on Rh (with 0.44 of a layer, against the measured 0.5), and the mean absolute error was 0.18 eV (20% of the mean size) in rev-vdW-DF2, 0.33 (37%) in r²SCAN+rVV10, 0.18 (21%) in optB88-vdW and 0.27 (30%) in RPBE. These are too few for a pass.", "A lower arrangement may exist. A fragment that is no step's reactant has seldom had such a start.", "Of 161 random states and tops on covered faces, a search twice as long from another seed found one lower by over 0.1 eV for 29 (18%), by 1.12 eV at most, and only a higher one for 25. It found one for 1 of the 2 that had none.", "In 14 random cases with no spin in the narrower cells, VASP's r²SCAN+rVV10 gave the saddles' heights over their two ends within 0.008 eV of this program's on average (1.0% of their mean size), and 0.04 eV at worst."], "search": "The learned potential PET-MAD relaxed 118 starts, and then 64 changes to the lowest. Some were set aside, as it broke up (18 starts); two spectators came within bonding distance (4 starts); one of the slab's atoms left its site (4 starts). Another learned potential relaxed the lowest again. DFT relaxed 4 of the proposed structures.", "reaction": "2 HI(g) + SiH4(g) → SiHI2* + 2.5 H2(g)", "its_energy_eV": {"clean": {"rev-vdW-DF2": -2.64, "r²SCAN+rVV10": -2.62, "optB88-vdW": -2.62, "RPBE": -1.5}}, "in_rev-vdW-DF2": {"bonded": "I to 1 Nb; Si to 2 Nb and 2 Si; H to 1 Nb", "bonded_on_the_clean_face": "Si to 1 Nb; I to 1 Nb and 1 Si", "bonds_to_the_slab_Å": {"I1–Nb(s)": [2.98], "Si2–Si(s)": [2.41, 2.59], "Si2–Nb(s)": [2.61, 2.75], "H3–Nb(s)": [1.88]}, "own_bonds_Å": {"I1–Si2": 2.98, "Si2–H3": 1.78, "Si2–I4": 2.6}, "bader_charge_e": -0.85, "bader_charges_e": {"I1": -0.42, "Si2": 0.49, "H3": -0.49, "I4": -0.43}, "work_function_eV": {"the_layer_alone": 3.68, "with_it": 4.05}, "wavenumbers_cm-1": "23 54 64 76 100 110 212 261 328 535 880 1518", "to_the_nearest_spectators_Å": ["H3–H(l) 2.01", "I4–H(l) 2.79", "I1–H(l) 2.91"], "structure_Å": "I1 0.00 0.00 1.60; Si2 -2.39 0.97 0.11; H3 -1.87 2.67 -0.01; I4 -3.17 1.64 2.50; Nb(s) -0.41 -0.25 -1.34; Nb(s) -1.82 2.56 -1.88; Si(s) -4.33 1.59 -1.18; Si(s) -2.70 -1.48 -0.65; H(l) -1.38 4.14 1.26; H(l) -5.86 1.95 1.82; H(l) 1.62 2.41 1.43"}, "doubts": ["Some of these results are doubtful; see the notes after them."], "notes_on_the_results": {"doubts": ["SiHI2*, with the layer, moves an atom of the slab by about 2.11 Å, so it doesn't simply lie on the face as that was cut.", "In rev-vdW-DF2 2 of 5 starts of SiHI2* on the clean face didn't stay as they were. The lowest of those became SiHI* + I*, 0.64 eV below the given state, which may be short-lived."]}, "run_times": ["a search for a fragment's layers with the learned potential PET-MAD (167 atoms): 6,294 s on 16 vCPUs (AMD EPYC).", "anneals by molecular dynamics, and relaxations with a learned potential, and not DFT (135 atoms): 96 s on one shared H100.", "relaxations with a learned potential, and not DFT, 2 runs (135 to 139 atoms): 2 to 3 s each on one shared H100.", "rev-vdW-DF2 relaxation of a slab in our DFT code, 9 runs (135 to 139 atoms): 110 to 368 s each on 16 vCPUs (AMD EPYC).", "rev-vdW-DF2 single point on a slab in our DFT code, with a search for lower electronic states, 3 runs (135 to 139 atoms): 59 to 686 s each on 16 vCPUs (AMD EPYC, Intel Xeon).", "a search for a fragment's poses with the learned potential PET-MAD (91 atoms): 613 s on 16 vCPUs (AMD EPYC).", "a search for a fragment's poses among spectators with the learned potential PET-MAD (139 atoms): 1,080 s on 16 vCPUs (AMD EPYC).", "r²SCAN+rVV10 single point on a slab in our DFT code, with a search for lower electronic states, 2 runs (135 to 139 atoms): 214 to 246 s each on 16 vCPUs (AMD EPYC).", "optB88-vdW single point on a slab in our DFT code, with a search for lower electronic states, 2 runs (135 to 139 atoms): 78 to 205 s each on 16 vCPUs (AMD EPYC, Intel Xeon).", "RPBE single point on a slab in our DFT code, with a search for lower electronic states, 2 runs (135 to 139 atoms): 64 to 76 s each on 16 vCPUs (AMD EPYC).", "rev-vdW-DF2 force constants of an adsorbate by finite differences in our DFT code (139 atoms): 337 s on 16 vCPUs (AMD EPYC)."]}